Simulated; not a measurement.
{"material": "amorphous Lu₀.₆Zr₀.₄O₁.₇ on GaN", "family": "amorphous insulators on GaN and silicon carbide", "design": {"channel": "GaN", "host": "Lu", "guest": "Zr", "share": 0.4, "nitrogen": 0}, "what": "one periodic stack of amorphous Lu₀.₆Zr₀.₄O₁.₇ and GaN(0001), with two interfaces", "formula": "Ga120Lu24Zr16H18N120O77", "method": "Quenched from the melt with the learned potential PET-MAD, and partly relaxed in r²SCAN with the channel's inner planes held. The barriers use this stack's line-up, HSE06 edges for the channel, and dielectric-dependent PBE0 edges for the vibrating glass. The channel is two mirrored halves, whose backs are capped with hydrogen and face each other across a gap.", "check_against_measurements": {"summary": "Barriers for holes were compared with 18 photoemission values from three groups, mostly of simple oxides on GaN. A change of insulator within one group's values was 0.63 eV off, against 1.03 eV for predicting no change, but among the metal oxides alone it was hardly better than predicting no change. Barriers for electrons failed the same check (1.6 eV off, no better than no change), and oxynitrides, the interface's own dipole and the other properties are unchecked.", "properties": {"barrier for holes": {"bar": "missed, with an error in a change of 0.63 eV, where 0.5 was allowed and predicting no change gives 1.03", "least_change_taken_as_resolved": "0.65 eV"}}, "failed": {"barrier for electrons": "an error in a change of 1.63 eV, against a bar of 0.50 and 1.60 for predicting no change"}}, "known_limit": "Against 12 measured cases on GaN and SiC, ten of this method's conduction edges were within about 0.8 eV, as often high as low. MgO's was about 3 eV too low, and that of an oxide of Al and Ti 1.5 eV too high. So a change in the barrier for electrons between insulators was no better than predicting none.", "caveats": ["By our own rule, a cell is partly crystallised if its cations' strongest Bragg peak is over half a perfect crystal's. Glassy ones have 0.15 to 0.4 of it, and some lie between.", "The hybrid's gaps of these glasses can miss those of real films by about 2 eV either way. Silica's is 9.9 eV against a measured 8.9 (Afanas'ev and Stesmans, 2000), and MgO's barriers on GaN are 2.3 eV for holes and 0.1 for electrons, against a measured 1.2 and 2.8 (Supardan and colleagues, 2019)."], "quench_ps": 13.8, "partly_crystallised": false, "strongest_bragg_peak_of_the_cations": 0.271, "barriers_ev": {"electrons": 1.882, "holes": 0.727}, "r2scan_gap_at_one_k_point_ev": 2.024, "largest_force_left_ev_angstrom": 0.088, "structure_from_learned_potential": {"lattice_angstrom": [[9.567, 5.524, 0.0], [-9.567, 5.524, 0.0], [0.0, 0.0, 45.24]], "sites_fractional": [["Ga", 0.9985, 0.5011, 0.6224], ["Ga", 0.1688, 0.8355, 0.613], ["Ga", 0.0106, 0.0087, 0.621], ["Ga", 0.1674, 0.3354, 0.619], ["Ga", 0.3335, 0.6643, 0.6194], ["Ga", 0.3362, 0.1727, 0.6182], ["Ga", 0.5, 0.5, 0.6218], ["Ga", 0.6725, 0.8346, 0.6204], ["Ga", 0.5031, 0.004, 0.6192], ["Ga", 0.6646, 0.3333, 0.6214], ["Ga", 0.8303, 0.6656, 0.6198], ["Ga", 0.8357, 0.1689, 0.6241], ["N", 0.1654, 0.6661, 0.6062], ["N", 0.3352, 0.0027, 0.6053], ["N", 0.1707, 0.1712, 0.6046], ["N", 0.3348, 0.5009, 0.6054], ["N", 0.5024, 0.8349, 0.607], ["N", 0.5036, 0.3361, 0.6054], ["N", 0.6665, 0.6679, 0.6056], ["N", 0.839, 0.0042, 0.6075], ["N", 0.6708, 0.169, 0.6068], ["N", 0.8329, 0.4989, 0.6069], ["N", 0.0013, 0.8361, 0.6064], ["N", 0.9984, 0.3356, 0.6071], ["Ga", 0.166, 0.6643, 0.5621], ["Ga", 0.3352, 0.002, 0.5616], ["Ga", 0.1669, 0.1673, 0.5622], ["Ga", 0.3341, 0.4996, 0.5627], ["Ga", 0.5008, 0.8334, 0.5631], ["Ga", 0.5015, 0.3348, 0.5627], ["Ga", 0.6658, 0.6664, 0.5629], ["Ga", 0.834, 0.0013, 0.5637], ["Ga", 0.6687, 0.168, 0.5634], ["Ga", 0.8331, 0.4992, 0.5634], ["Ga", 0.9982, 0.8338, 0.5622], ["Ga", 0.9989, 0.333, 0.5636], ["N", 0.0, 0.5, 0.5486], ["N", 0.1667, 0.8333, 0.5486], ["N", 0.0, 0.0, 0.5486], ["N", 0.1667, 0.3333, 0.5486], ["N", 0.3333, 0.6667, 0.5486], ["N", 0.3333, 0.1667, 0.5486], ["N", 0.5, 0.5, 0.5486], ["N", 0.6667, 0.8333, 0.5486], ["N", 0.5, 0.0, 0.5486], ["N", 0.6667, 0.3333, 0.5486], ["N", 0.8333, 0.6667, 0.5486], ["N", 0.8333, 0.1667, 0.5486], ["Ga", 0.0, 0.5, 0.5054], ["Ga", 0.1667, 0.8333, 0.5054], ["Ga", 0.0, 0.0, 0.5054], ["Ga", 0.1667, 0.3333, 0.5054], ["Ga", 0.3333, 0.6667, 0.5054], ["Ga", 0.3333, 0.1667, 0.5054], ["Ga", 0.5, 0.5, 0.5054], ["Ga", 0.6667, 0.8333, 0.5054], ["Ga", 0.5, 0.0, 0.5054], ["Ga", 0.6667, 0.3333, 0.5054], ["Ga", 0.8333, 0.6667, 0.5054], ["Ga", 0.8333, 0.1667, 0.5054], ["N", 0.1667, 0.6667, 0.4912], ["N", 0.3333, 1.0, 0.4912], ["N", 0.1667, 0.1667, 0.4912], ["N", 0.3333, 0.5, 0.4912], ["N", 0.5, 0.8333, 0.4912], ["N", 0.5, 0.3333, 0.4912], ["N", 0.6667, 0.6667, 0.4912], ["N", 0.8333, 1.0, 0.4912], ["N", 0.6667, 0.1667, 0.4912], ["N", 0.8333, 0.5, 0.4912], ["N", 0.0, 0.8333, 0.4912], ["N", 1.0, 0.3333, 0.4912], ["Ga", 0.1667, 0.6667, 0.448], ["Ga", 0.3333, 1.0, 0.448], ["Ga", 0.1667, 0.1667, 0.448], ["Ga", 0.3333, 0.5, 0.448], ["Ga", 0.5, 0.8333, 0.448], ["Ga", 0.5, 0.3333, 0.448], ["Ga", 0.6667, 0.6667, 0.448], ["Ga", 0.8333, 1.0, 0.448], ["Ga", 0.6667, 0.1667, 0.448], ["Ga", 0.8333, 0.5, 0.448], ["Ga", 0.0, 0.8333, 0.448], ["Ga", 1.0, 0.3333, 0.448], ["N", 0.0, 0.5, 0.4338], ["N", 0.1667, 0.8333, 0.4338], ["N", 0.0, 0.0, 0.4338], ["N", 0.1667, 0.3333, 0.4338], ["N", 0.3333, 0.6667, 0.4338], ["N", 0.3333, 0.1667, 0.4338], ["N", 0.5, 0.5, 0.4338], ["N", 0.6667, 0.8333, 0.4338], ["N", 0.5, 0.0, 0.4338], ["N", 0.6667, 0.3333, 0.4338], ["N", 0.8333, 0.6667, 0.4338], ["N", 0.8333, 0.1667, 0.4338], ["Ga", 0.0, 0.5, 0.3906], ["Ga", 0.1667, 0.8333, 0.3906], ["Ga", 0.0, 0.0, 0.3906], ["Ga", 0.1667, 0.3333, 0.3906], ["Ga", 0.3333, 0.6667, 0.3906], ["Ga", 0.3333, 0.1667, 0.3906], ["Ga", 0.5, 0.5, 0.3906], ["Ga", 0.6667, 0.8333, 0.3906], ["Ga", 0.5, 0.0, 0.3906], ["Ga", 0.6667, 0.3333, 0.3906], ["Ga", 0.8333, 0.6667, 0.3906], ["Ga", 0.8333, 0.1667, 0.3906], ["N", 0.1667, 0.6667, 0.3764], ["N", 0.3333, 1.0, 0.3764], ["N", 0.1667, 0.1667, 0.3764], ["N", 0.3333, 0.5, 0.3764], ["N", 0.5, 0.8333, 0.3764], ["N", 0.5, 0.3333, 0.3764], ["N", 0.6667, 0.6667, 0.3764], ["N", 0.8333, 1.0, 0.3764], ["N", 0.6667, 0.1667, 0.3764], ["N", 0.8333, 0.5, 0.3764], ["N", 0.0, 0.8333, 0.3764], ["N", 1.0, 0.3333, 0.3764], ["H", 0.3333, 1.0, 0.3539], ["H", 0.1667, 0.1667, 0.3539], ["H", 0.3333, 0.5, 0.3539], ["H", 0.5, 0.8333, 0.3539], ["H", 0.6667, 0.6667, 0.3539], ["H", 0.6667, 0.1667, 0.3539], ["H", 0.8333, 0.5, 0.3539], ["H", 0.0, 0.8333, 0.3539], ["H", 1.0, 0.3333, 0.3539], ["Ga", 0.9999, 0.5055, 0.9999], ["Ga", 0.1678, 0.834, 0.9981], ["Ga", 0.0011, 0.0048, 0.9993], ["Ga", 0.1686, 0.3398, 0.0002], ["Ga", 0.3331, 0.6644, 0.9964], ["Ga", 0.3335, 0.1694, 0.0078], ["Ga", 0.4969, 0.504, 0.0014], ["Ga", 0.6668, 0.8389, 0.0002], ["Ga", 0.5003, 0.9994, 0.9985], ["Ga", 0.6673, 0.337, 0.0005], ["Ga", 0.833, 0.6694, 0.0004], ["Ga", 0.8342, 0.1699, 0.0003], ["N", 0.1696, 0.6693, 0.0131], ["N", 0.3342, 0.0013, 0.0132], ["N", 0.1667, 0.1703, 0.0145], ["N", 0.332, 0.5038, 0.015], ["N", 0.4967, 0.8323, 0.0133], ["N", 0.5006, 0.3364, 0.0149], ["N", 0.6669, 0.6711, 0.014], ["N", 0.8354, 0.0048, 0.0146], ["N", 0.6647, 0.1673, 0.0134], ["N", 0.8322, 0.5035, 0.0149], ["N", 0.0027, 0.8374, 0.0131], ["N", 0.9994, 0.3371, 0.0139], ["Ga", 0.1678, 0.6667, 0.0566], ["Ga", 0.3335, 0.9979, 0.0578], ["Ga", 0.1647, 0.167, 0.0583], ["Ga", 0.333, 0.5013, 0.0576], ["Ga", 0.4989, 0.8321, 0.0567], ["Ga", 0.502, 0.3354, 0.0585], ["Ga", 0.6673, 0.6679, 0.0574], ["Ga", 0.8335, 0.0005, 0.0575], ["Ga", 0.6664, 0.1663, 0.057], ["Ga", 0.8339, 0.5009, 0.0577], ["Ga", 0.0007, 0.8339, 0.0568], ["Ga", 0.9997, 0.3341, 0.0572], ["N", 0.0, 0.5, 0.0716], ["N", 0.1667, 0.8333, 0.0716], ["N", 0.0, 0.0, 0.0716], ["N", 0.1667, 0.3333, 0.0716], ["N", 0.3333, 0.6667, 0.0716], ["N", 0.3333, 0.1667, 0.0716], ["N", 0.5, 0.5, 0.0716], ["N", 0.6667, 0.8333, 0.0716], ["N", 0.5, 0.0, 0.0716], ["N", 0.6667, 0.3333, 0.0716], ["N", 0.8333, 0.6667, 0.0716], ["N", 0.8333, 0.1667, 0.0716], ["Ga", 0.0, 0.5, 0.1148], ["Ga", 0.1667, 0.8333, 0.1148], ["Ga", 0.0, 0.0, 0.1148], ["Ga", 0.1667, 0.3333, 0.1148], ["Ga", 0.3333, 0.6667, 0.1148], ["Ga", 0.3333, 0.1667, 0.1148], ["Ga", 0.5, 0.5, 0.1148], ["Ga", 0.6667, 0.8333, 0.1148], ["Ga", 0.5, 0.0, 0.1148], ["Ga", 0.6667, 0.3333, 0.1148], ["Ga", 0.8333, 0.6667, 0.1148], ["Ga", 0.8333, 0.1667, 0.1148], ["N", 0.1667, 0.6667, 0.129], ["N", 0.3333, 1.0, 0.129], ["N", 0.1667, 0.1667, 0.129], ["N", 0.3333, 0.5, 0.129], ["N", 0.5, 0.8333, 0.129], ["N", 0.5, 0.3333, 0.129], ["N", 0.6667, 0.6667, 0.129], ["N", 0.8333, 1.0, 0.129], ["N", 0.6667, 0.1667, 0.129], ["N", 0.8333, 0.5, 0.129], ["N", 0.0, 0.8333, 0.129], ["N", 1.0, 0.3333, 0.129], ["Ga", 0.1667, 0.6667, 0.1722], ["Ga", 0.3333, 1.0, 0.1722], ["Ga", 0.1667, 0.1667, 0.1722], ["Ga", 0.3333, 0.5, 0.1722], ["Ga", 0.5, 0.8333, 0.1722], ["Ga", 0.5, 0.3333, 0.1722], ["Ga", 0.6667, 0.6667, 0.1722], ["Ga", 0.8333, 1.0, 0.1722], ["Ga", 0.6667, 0.1667, 0.1722], ["Ga", 0.8333, 0.5, 0.1722], ["Ga", 0.0, 0.8333, 0.1722], ["Ga", 1.0, 0.3333, 0.1722], ["N", 0.0, 0.5, 0.1864], ["N", 0.1667, 0.8333, 0.1864], ["N", 0.0, 0.0, 0.1864], ["N", 0.1667, 0.3333, 0.1864], ["N", 0.3333, 0.6667, 0.1864], ["N", 0.3333, 0.1667, 0.1864], ["N", 0.5, 0.5, 0.1864], ["N", 0.6667, 0.8333, 0.1864], ["N", 0.5, 0.0, 0.1864], ["N", 0.6667, 0.3333, 0.1864], ["N", 0.8333, 0.6667, 0.1864], ["N", 0.8333, 0.1667, 0.1864], ["Ga", 0.0, 0.5, 0.2296], ["Ga", 0.1667, 0.8333, 0.2296], ["Ga", 0.0, 0.0, 0.2296], ["Ga", 0.1667, 0.3333, 0.2296], ["Ga", 0.3333, 0.6667, 0.2296], ["Ga", 0.3333, 0.1667, 0.2296], ["Ga", 0.5, 0.5, 0.2296], ["Ga", 0.6667, 0.8333, 0.2296], ["Ga", 0.5, 0.0, 0.2296], ["Ga", 0.6667, 0.3333, 0.2296], ["Ga", 0.8333, 0.6667, 0.2296], ["Ga", 0.8333, 0.1667, 0.2296], ["N", 0.1667, 0.6667, 0.2438], ["N", 0.3333, 1.0, 0.2438], ["N", 0.1667, 0.1667, 0.2438], ["N", 0.3333, 0.5, 0.2438], ["N", 0.5, 0.8333, 0.2438], ["N", 0.5, 0.3333, 0.2438], ["N", 0.6667, 0.6667, 0.2438], ["N", 0.8333, 1.0, 0.2438], ["N", 0.6667, 0.1667, 0.2438], ["N", 0.8333, 0.5, 0.2438], ["N", 0.0, 0.8333, 0.2438], ["N", 1.0, 0.3333, 0.2438], ["H", 0.3333, 1.0, 0.2663], ["H", 0.1667, 0.1667, 0.2663], ["H", 0.3333, 0.5, 0.2663], ["H", 0.5, 0.8333, 0.2663], ["H", 0.6667, 0.6667, 0.2663], ["H", 0.6667, 0.1667, 0.2663], ["H", 0.8333, 0.5, 0.2663], ["H", 0.0, 0.8333, 0.2663], ["H", 1.0, 0.3333, 0.2663], ["O", 0.3455, 0.045, 0.8835], ["Zr", 0.2169, 0.2219, 0.688], ["Zr", 0.5848, 0.1242, 0.7588], ["Zr", 0.5589, 0.73, 0.8785], ["Lu", 0.6536, 0.6221, 0.6909], ["O", 0.9914, 0.3575, 0.7255], ["O", 0.3698, 0.0178, 0.7601], ["O", 0.9996, 0.3722, 0.9114], ["O", 0.7363, 0.521, 0.8144], ["O", 0.1571, 0.7368, 0.7728], ["O", 0.1669, 0.3353, 0.6595], ["Lu", 0.7575, 0.4919, 0.7575], ["O", 0.6641, 0.1274, 0.8314], ["O", 0.9175, 0.1116, 0.8295], ["Zr", 0.2558, 0.845, 0.7313], ["Lu", 0.0029, 0.6915, 0.9315], ["Lu", 0.737, 0.4875, 0.8616], ["O", 0.2056, 0.5908, 0.8083], ["O", 0.6491, 0.3077, 0.6628], ["Zr", 0.1231, 0.5328, 0.7645], ["O", 0.6412, 0.2135, 0.7182], ["O", 0.6877, 0.8786, 0.9602], ["O", 0.9756, 0.5156, 0.9598], ["O", 0.469, 0.3843, 0.9058], ["O", 0.82, 0.506, 0.9086], ["Lu", 0.18, 0.4993, 0.6883], ["O", 0.612, 0.5283, 0.7351], ["O", 0.3338, 0.6525, 0.9551], ["O", 0.3188, 0.3348, 0.8401], ["O", 0.8628, 0.8058, 0.7093], ["O", 0.199, 0.2601, 0.9041], ["Zr", 0.3379, 0.7965, 0.8026], ["O", 0.0512, 0.1275, 0.716], ["Lu", 0.4195, 0.5034, 0.7482], ["O", 0.0976, 0.4002, 0.8467], ["O", 0.5248, 0.6981, 0.7117], ["O", 0.8715, 0.7069, 0.7748], ["O", 0.3614, 0.6644, 0.7634], ["O", 0.6777, 0.8399, 0.662], ["O", 0.5367, 0.2922, 0.8545], ["Lu", 0.0255, 0.1964, 0.9313], ["O", 0.6719, 0.3528, 0.96], ["Zr", 0.4819, 0.154, 0.6854], ["Lu", 0.4763, 0.3376, 0.809], ["Lu", 0.5752, 0.8285, 0.7486], ["O", 0.5059, 0.551, 0.7983], ["O", 0.3567, 0.5811, 0.8836], ["O", 0.0015, 0.0231, 0.9591], ["Zr", 0.0021, 0.6919, 0.8088], ["O", 0.7844, 0.1631, 0.7753], ["O", 0.8294, 0.6791, 0.959], ["Zr", 0.6651, 0.012, 0.932], ["Zr", 0.8282, 0.352, 0.9345], ["O", 0.595, 0.2905, 0.7762], ["O", 0.7131, 0.8516, 0.8474], ["Lu", 0.4912, 0.8271, 0.6804], ["O", 0.0453, 0.0376, 0.6609], ["O", 0.7934, 0.9908, 0.7326], ["O", 0.7266, 0.8356, 0.7817], ["O", 0.9742, 0.8396, 0.8999], ["Lu", 0.9853, 0.7022, 0.6902], ["Zr", 0.3311, 0.2303, 0.8776], ["Lu", 0.83, 0.3429, 0.6912], ["Zr", 0.7052, 0.6891, 0.8149], ["O", 0.6047, 0.593, 0.8544], ["O", 0.3495, 0.179, 0.7159], ["O", 0.6818, 0.1836, 0.9101], ["O", 0.5029, 0.4945, 0.6612], ["O", 0.8371, 0.1672, 0.6655], ["O", 0.0011, 0.5112, 0.664], ["O", 0.037, 0.0713, 0.7731], ["Lu", 0.8397, 0.8527, 0.9344], ["O", 0.2878, 0.1227, 0.8033], ["O", 0.0694, 0.3318, 0.7831], ["O", 0.1075, 0.9122, 0.7423], ["O", 0.5304, 0.9373, 0.7826], ["O", 0.2061, 0.8377, 0.8258], ["O", 0.2045, 0.8595, 0.6907], ["Lu", 0.1337, 0.1854, 0.8157], ["O", 0.155, 0.7046, 0.8989], ["O", 0.1694, 0.6333, 0.7225], ["O", 0.9242, 0.8091, 0.8305], ["O", 0.9389, 0.4925, 0.7862], ["Lu", 0.1438, 0.8727, 0.8681], ["O", 0.4737, 0.9234, 0.7212], ["Zr", 0.037, 0.4919, 0.8748], ["O", 0.4833, 0.4936, 0.9616], ["Lu", 0.8678, 0.9983, 0.6857], ["O", 0.8388, 0.0167, 0.9068], ["O", 0.3167, 0.3158, 0.7718], ["O", 0.8322, 0.6677, 0.6596], ["Lu", 0.8921, 0.2973, 0.8183], ["O", 0.2732, 0.4005, 0.7129], ["Lu", 0.9185, 0.9694, 0.8648], ["Zr", 0.9568, 0.1907, 0.75], ["O", 0.4982, 0.982, 0.9574], ["O", 0.3213, 0.6624, 0.6599], ["O", 0.1737, 0.3437, 0.9603], ["Lu", 0.3289, 0.532, 0.8347], ["O", 0.4901, 0.0062, 0.6602], ["O", 0.6488, 0.6928, 0.9122], ["O", 0.4553, 0.7679, 0.8335], ["O", 0.1352, 0.0688, 0.8567], ["Lu", 0.6374, 0.502, 0.9342], ["Lu", 0.3326, 0.8091, 0.9302], ["Lu", 0.5656, 0.1264, 0.8701], ["O", 0.1803, 0.8286, 0.9575], ["Lu", 0.3335, 0.4652, 0.928], ["O", 0.8559, 0.5247, 0.7158], ["Lu", 0.698, 0.9776, 0.8135], ["Zr", 0.2502, 0.1138, 0.7597], ["O", 0.3444, 0.1775, 0.659], ["Zr", 0.9102, 0.8785, 0.7508], ["O", 0.5256, 0.8892, 0.9], ["O", 0.8321, 0.1845, 0.9582], ["O", 0.8398, 0.363, 0.8594], ["O", 0.9828, 0.6246, 0.8516]]}, "structure_after_r2scan": {"lattice_angstrom": [[9.567, 5.524, 0.0], [-9.567, 5.524, 0.0], [0.0, 0.0, 45.24]], "sites_fractional": [["Ga", 0.9964, 0.4967, 0.6226], ["Ga", 0.1682, 0.8334, 0.6141], ["Ga", 0.0088, 0.005, 0.621], ["Ga", 0.166, 0.3318, 0.6192], ["Ga", 0.331, 0.6605, 0.6195], ["Ga", 0.3349, 0.1696, 0.6184], ["Ga", 0.4986, 0.4966, 0.6217], ["Ga", 0.671, 0.8308, 0.6204], ["Ga", 0.5019, 0.0005, 0.6194], ["Ga", 0.663, 0.3295, 0.6217], ["Ga", 0.8291, 0.6614, 0.6201], ["Ga", 0.8344, 0.1646, 0.624], ["N", 0.1636, 0.6635, 0.6064], ["N", 0.3346, 0.0002, 0.6054], ["N", 0.1695, 0.168, 0.6046], ["N", 0.3332, 0.4978, 0.6053], ["N", 0.5007, 0.8313, 0.6069], ["N", 0.5025, 0.333, 0.6054], ["N", 0.6658, 0.6647, 0.6057], ["N", 0.8375, 0.0006, 0.6073], ["N", 0.6696, 0.1657, 0.6068], ["N", 0.8314, 0.495, 0.6068], ["N", 0.0001, 0.8327, 0.6065], ["N", 0.9973, 0.3322, 0.607], ["Ga", 0.1657, 0.6642, 0.5625], ["Ga", 0.3349, 0.0015, 0.5619], ["Ga", 0.1669, 0.1671, 0.5624], ["Ga", 0.3339, 0.4992, 0.5629], ["Ga", 0.5007, 0.833, 0.5633], ["Ga", 0.5014, 0.3345, 0.563], ["Ga", 0.6659, 0.6661, 0.5631], ["Ga", 0.8339, 0.001, 0.5639], ["Ga", 0.6685, 0.1676, 0.5636], ["Ga", 0.8328, 0.4986, 0.5636], ["Ga", 0.9982, 0.8334, 0.5626], ["Ga", 0.9988, 0.3327, 0.5638], ["N", 0.0, 0.5, 0.5486], ["N", 0.1667, 0.8333, 0.5486], ["N", 0.0, 0.0, 0.5486], ["N", 0.1667, 0.3333, 0.5486], ["N", 0.3333, 0.6667, 0.5486], ["N", 0.3333, 0.1667, 0.5486], ["N", 0.5, 0.5, 0.5486], ["N", 0.6667, 0.8333, 0.5486], ["N", 0.5, 0.0, 0.5486], ["N", 0.6667, 0.3333, 0.5486], ["N", 0.8333, 0.6667, 0.5486], ["N", 0.8333, 0.1667, 0.5486], ["Ga", 0.0, 0.5, 0.5054], ["Ga", 0.1667, 0.8333, 0.5054], ["Ga", 0.0, 0.0, 0.5054], ["Ga", 0.1667, 0.3333, 0.5054], ["Ga", 0.3333, 0.6667, 0.5054], ["Ga", 0.3333, 0.1667, 0.5054], ["Ga", 0.5, 0.5, 0.5054], ["Ga", 0.6667, 0.8333, 0.5054], ["Ga", 0.5, 0.0, 0.5054], ["Ga", 0.6667, 0.3333, 0.5054], ["Ga", 0.8333, 0.6667, 0.5054], ["Ga", 0.8333, 0.1667, 0.5054], ["N", 0.1667, 0.6667, 0.4912], ["N", 0.3333, 1.0, 0.4912], ["N", 0.1667, 0.1667, 0.4912], ["N", 0.3333, 0.5, 0.4912], ["N", 0.5, 0.8333, 0.4912], ["N", 0.5, 0.3333, 0.4912], ["N", 0.6667, 0.6667, 0.4912], ["N", 0.8333, 1.0, 0.4912], ["N", 0.6667, 0.1667, 0.4912], ["N", 0.8333, 0.5, 0.4912], ["N", 0.0, 0.8333, 0.4912], ["N", 1.0, 0.3333, 0.4912], ["Ga", 0.1667, 0.6667, 0.448], ["Ga", 0.3333, 1.0, 0.448], ["Ga", 0.1667, 0.1667, 0.448], ["Ga", 0.3333, 0.5, 0.448], ["Ga", 0.5, 0.8333, 0.448], ["Ga", 0.5, 0.3333, 0.448], ["Ga", 0.6667, 0.6667, 0.448], ["Ga", 0.8333, 1.0, 0.448], ["Ga", 0.6667, 0.1667, 0.448], ["Ga", 0.8333, 0.5, 0.448], ["Ga", 0.0, 0.8333, 0.448], ["Ga", 1.0, 0.3333, 0.448], ["N", 0.0, 0.5, 0.4338], ["N", 0.1667, 0.8333, 0.4338], ["N", 0.0, 0.0, 0.4338], ["N", 0.1667, 0.3333, 0.4338], ["N", 0.3333, 0.6667, 0.4338], ["N", 0.3333, 0.1667, 0.4338], ["N", 0.5, 0.5, 0.4338], ["N", 0.6667, 0.8333, 0.4338], ["N", 0.5, 0.0, 0.4338], ["N", 0.6667, 0.3333, 0.4338], ["N", 0.8333, 0.6667, 0.4338], ["N", 0.8333, 0.1667, 0.4338], ["Ga", 0.0, 0.5, 0.3906], ["Ga", 0.1667, 0.8333, 0.3906], ["Ga", 0.0, 0.0, 0.3906], ["Ga", 0.1667, 0.3333, 0.3906], ["Ga", 0.3333, 0.6667, 0.3906], ["Ga", 0.3333, 0.1667, 0.3906], ["Ga", 0.5, 0.5, 0.3906], ["Ga", 0.6667, 0.8333, 0.3906], ["Ga", 0.5, 0.0, 0.3906], ["Ga", 0.6667, 0.3333, 0.3906], ["Ga", 0.8333, 0.6667, 0.3906], ["Ga", 0.8333, 0.1667, 0.3906], ["N", 0.1667, 0.6667, 0.3764], ["N", 0.3333, 1.0, 0.3764], ["N", 0.1667, 0.1667, 0.3764], ["N", 0.3333, 0.5, 0.3764], ["N", 0.5, 0.8333, 0.3764], ["N", 0.5, 0.3333, 0.3764], ["N", 0.6667, 0.6667, 0.3764], ["N", 0.8333, 1.0, 0.3764], ["N", 0.6667, 0.1667, 0.3764], ["N", 0.8333, 0.5, 0.3764], ["N", 0.0, 0.8333, 0.3764], ["N", 1.0, 0.3333, 0.3764], ["H", 0.3333, 1.0, 0.3539], ["H", 0.1667, 0.1667, 0.3539], ["H", 0.3333, 0.5, 0.3539], ["H", 0.5, 0.8333, 0.3539], ["H", 0.6667, 0.6667, 0.3539], ["H", 0.6667, 0.1667, 0.3539], ["H", 0.8333, 0.5, 0.3539], ["H", 0.0, 0.8333, 0.3539], ["H", 1.0, 0.3333, 0.3539], ["Ga", 0.9989, 0.503, 0.9997], ["Ga", 0.1669, 0.8319, 0.9978], ["Ga", 0.0003, 0.0024, 0.9991], ["Ga", 0.1677, 0.338, 1.0], ["Ga", 0.3324, 0.6627, 0.9963], ["Ga", 0.3333, 0.1685, 0.007], ["Ga", 0.496, 0.502, 0.0014], ["Ga", 0.6662, 0.8368, 0.0002], ["Ga", 0.4995, 0.9973, 0.9982], ["Ga", 0.6668, 0.3348, 0.0006], ["Ga", 0.8323, 0.6672, 0.0003], ["Ga", 0.8335, 0.1673, 0.0002], ["N", 0.1688, 0.6675, 0.0131], ["N", 0.3336, 0.0001, 0.0131], ["N", 0.1664, 0.1687, 0.0145], ["N", 0.3313, 0.5022, 0.015], ["N", 0.4961, 0.8308, 0.0134], ["N", 0.5005, 0.3351, 0.015], ["N", 0.6664, 0.6693, 0.0141], ["N", 0.8349, 0.0029, 0.0147], ["N", 0.6642, 0.1651, 0.0135], ["N", 0.8319, 0.5017, 0.015], ["N", 0.0023, 0.8354, 0.0132], ["N", 0.9986, 0.3352, 0.0139], ["Ga", 0.1676, 0.6664, 0.0563], ["Ga", 0.3334, 0.9977, 0.0574], ["Ga", 0.1647, 0.1669, 0.0579], ["Ga", 0.3327, 0.5012, 0.0573], ["Ga", 0.4988, 0.8319, 0.0565], ["Ga", 0.5018, 0.3352, 0.0583], ["Ga", 0.6672, 0.6677, 0.0572], ["Ga", 0.8334, 0.0004, 0.0573], ["Ga", 0.6663, 0.166, 0.0569], ["Ga", 0.8338, 0.5008, 0.0575], ["Ga", 0.0006, 0.8336, 0.0566], ["Ga", 0.9996, 0.3339, 0.057], ["N", 0.0, 0.5, 0.0716], ["N", 0.1667, 0.8333, 0.0716], ["N", 0.0, 0.0, 0.0716], ["N", 0.1667, 0.3333, 0.0716], ["N", 0.3333, 0.6667, 0.0716], ["N", 0.3333, 0.1667, 0.0716], ["N", 0.5, 0.5, 0.0716], ["N", 0.6667, 0.8333, 0.0716], ["N", 0.5, 0.0, 0.0716], ["N", 0.6667, 0.3333, 0.0716], ["N", 0.8333, 0.6667, 0.0716], ["N", 0.8333, 0.1667, 0.0716], ["Ga", 0.0, 0.5, 0.1148], ["Ga", 0.1667, 0.8333, 0.1148], ["Ga", 0.0, 0.0, 0.1148], ["Ga", 0.1667, 0.3333, 0.1148], ["Ga", 0.3333, 0.6667, 0.1148], ["Ga", 0.3333, 0.1667, 0.1148], ["Ga", 0.5, 0.5, 0.1148], ["Ga", 0.6667, 0.8333, 0.1148], ["Ga", 0.5, 0.0, 0.1148], ["Ga", 0.6667, 0.3333, 0.1148], ["Ga", 0.8333, 0.6667, 0.1148], ["Ga", 0.8333, 0.1667, 0.1148], ["N", 0.1667, 0.6667, 0.129], ["N", 0.3333, 1.0, 0.129], ["N", 0.1667, 0.1667, 0.129], ["N", 0.3333, 0.5, 0.129], ["N", 0.5, 0.8333, 0.129], ["N", 0.5, 0.3333, 0.129], ["N", 0.6667, 0.6667, 0.129], ["N", 0.8333, 1.0, 0.129], ["N", 0.6667, 0.1667, 0.129], ["N", 0.8333, 0.5, 0.129], ["N", 0.0, 0.8333, 0.129], ["N", 1.0, 0.3333, 0.129], ["Ga", 0.1667, 0.6667, 0.1722], ["Ga", 0.3333, 1.0, 0.1722], ["Ga", 0.1667, 0.1667, 0.1722], ["Ga", 0.3333, 0.5, 0.1722], ["Ga", 0.5, 0.8333, 0.1722], ["Ga", 0.5, 0.3333, 0.1722], ["Ga", 0.6667, 0.6667, 0.1722], ["Ga", 0.8333, 1.0, 0.1722], ["Ga", 0.6667, 0.1667, 0.1722], ["Ga", 0.8333, 0.5, 0.1722], ["Ga", 0.0, 0.8333, 0.1722], ["Ga", 1.0, 0.3333, 0.1722], ["N", 0.0, 0.5, 0.1864], ["N", 0.1667, 0.8333, 0.1864], ["N", 0.0, 0.0, 0.1864], ["N", 0.1667, 0.3333, 0.1864], ["N", 0.3333, 0.6667, 0.1864], ["N", 0.3333, 0.1667, 0.1864], ["N", 0.5, 0.5, 0.1864], ["N", 0.6667, 0.8333, 0.1864], ["N", 0.5, 0.0, 0.1864], ["N", 0.6667, 0.3333, 0.1864], ["N", 0.8333, 0.6667, 0.1864], ["N", 0.8333, 0.1667, 0.1864], ["Ga", 0.0, 0.5, 0.2296], ["Ga", 0.1667, 0.8333, 0.2296], ["Ga", 0.0, 0.0, 0.2296], ["Ga", 0.1667, 0.3333, 0.2296], ["Ga", 0.3333, 0.6667, 0.2296], ["Ga", 0.3333, 0.1667, 0.2296], ["Ga", 0.5, 0.5, 0.2296], ["Ga", 0.6667, 0.8333, 0.2296], ["Ga", 0.5, 0.0, 0.2296], ["Ga", 0.6667, 0.3333, 0.2296], ["Ga", 0.8333, 0.6667, 0.2296], ["Ga", 0.8333, 0.1667, 0.2296], ["N", 0.1667, 0.6667, 0.2438], ["N", 0.3333, 1.0, 0.2438], ["N", 0.1667, 0.1667, 0.2438], ["N", 0.3333, 0.5, 0.2438], ["N", 0.5, 0.8333, 0.2438], ["N", 0.5, 0.3333, 0.2438], ["N", 0.6667, 0.6667, 0.2438], ["N", 0.8333, 1.0, 0.2438], ["N", 0.6667, 0.1667, 0.2438], ["N", 0.8333, 0.5, 0.2438], ["N", 0.0, 0.8333, 0.2438], ["N", 1.0, 0.3333, 0.2438], ["H", 0.3333, 1.0, 0.2663], ["H", 0.1667, 0.1667, 0.2663], ["H", 0.3333, 0.5, 0.2663], ["H", 0.5, 0.8333, 0.2663], ["H", 0.6667, 0.6667, 0.2663], ["H", 0.6667, 0.1667, 0.2663], ["H", 0.8333, 0.5, 0.2663], ["H", 0.0, 0.8333, 0.2663], ["H", 1.0, 0.3333, 0.2663], ["O", 0.3411, 0.0349, 0.8838], ["Zr", 0.2119, 0.2118, 0.688], ["Zr", 0.5787, 0.1119, 0.7587], ["Zr", 0.5546, 0.7204, 0.8784], ["Lu", 0.6496, 0.612, 0.6915], ["O", 0.9844, 0.3421, 0.7248], ["O", 0.3646, 0.0072, 0.7596], ["O", 0.995, 0.3628, 0.9116], ["O", 0.7327, 0.5098, 0.8147], ["O", 0.1527, 0.7248, 0.7732], ["O", 0.163, 0.327, 0.6594], ["Lu", 0.7524, 0.4794, 0.7578], ["O", 0.6589, 0.1153, 0.8316], ["O", 0.9118, 0.0996, 0.8294], ["Zr", 0.2511, 0.8325, 0.7314], ["Lu", 0.0003, 0.6844, 0.9311], ["Lu", 0.7314, 0.4765, 0.8616], ["O", 0.2027, 0.5765, 0.808], ["O", 0.6453, 0.299, 0.6628], ["Zr", 0.1172, 0.5204, 0.7648], ["O", 0.6357, 0.2011, 0.7179], ["O", 0.6847, 0.8727, 0.9603], ["O", 0.9731, 0.5089, 0.9597], ["O", 0.4659, 0.3752, 0.906], ["O", 0.816, 0.4987, 0.9089], ["Lu", 0.1762, 0.4898, 0.6886], ["O", 0.6051, 0.5124, 0.7349], ["O", 0.333, 0.6492, 0.9553], ["O", 0.3143, 0.3223, 0.8401], ["O", 0.858, 0.7942, 0.7092], ["O", 0.197, 0.2527, 0.9045], ["Zr", 0.3327, 0.7823, 0.8026], ["O", 0.0476, 0.1169, 0.7162], ["Lu", 0.414, 0.49, 0.7488], ["O", 0.0934, 0.3901, 0.8469], ["O", 0.52, 0.6867, 0.7116], ["O", 0.8667, 0.6945, 0.7749], ["O", 0.356, 0.6518, 0.7629], ["O", 0.6751, 0.8335, 0.6618], ["O", 0.5312, 0.2805, 0.8547], ["Lu", 0.0225, 0.1896, 0.9309], ["O", 0.6693, 0.3471, 0.9603], ["Zr", 0.477, 0.1444, 0.6856], ["Lu", 0.4709, 0.3242, 0.8089], ["Lu", 0.5702, 0.8172, 0.7486], ["O", 0.5021, 0.5374, 0.7982], ["O", 0.3525, 0.5728, 0.8842], ["O", 0.9982, 0.0166, 0.9591], ["Zr", 0.997, 0.6796, 0.8089], ["O", 0.7779, 0.1502, 0.7755], ["O", 0.828, 0.6749, 0.9591], ["Zr", 0.6626, 0.0059, 0.9319], ["Zr", 0.8246, 0.345, 0.9343], ["O", 0.5901, 0.2784, 0.7762], ["O", 0.7083, 0.8396, 0.8474], ["Lu", 0.4875, 0.8173, 0.6806], ["O", 0.0413, 0.0311, 0.6609], ["O", 0.7887, 0.9791, 0.7327], ["O", 0.7207, 0.822, 0.7816], ["O", 0.9694, 0.8298, 0.9002], ["Lu", 0.9816, 0.689, 0.691], ["Zr", 0.3267, 0.2195, 0.8779], ["Lu", 0.8248, 0.3299, 0.6916], ["Zr", 0.6996, 0.6766, 0.8149], ["O", 0.5979, 0.5817, 0.8545], ["O", 0.3433, 0.1675, 0.7156], ["O", 0.6779, 0.1765, 0.9104], ["O", 0.4999, 0.4902, 0.6609], ["O", 0.8345, 0.1588, 0.6652], ["O", 0.9963, 0.5012, 0.6642], ["O", 0.0301, 0.0573, 0.7728], ["Lu", 0.8356, 0.8455, 0.934], ["O", 0.2818, 0.109, 0.8028], ["O", 0.0623, 0.3185, 0.7833], ["O", 0.1007, 0.8968, 0.7421], ["O", 0.5234, 0.9249, 0.7826], ["O", 0.2013, 0.8229, 0.8261], ["O", 0.2031, 0.8473, 0.6904], ["Lu", 0.1286, 0.1745, 0.8151], ["O", 0.1515, 0.6962, 0.8991], ["O", 0.1605, 0.6203, 0.7227], ["O", 0.9201, 0.7983, 0.8308], ["O", 0.9338, 0.4795, 0.7868], ["Lu", 0.1395, 0.8619, 0.8679], ["O", 0.4701, 0.9127, 0.7214], ["Zr", 0.0325, 0.4815, 0.8747], ["O", 0.48, 0.4858, 0.9619], ["Lu", 0.8638, 0.9896, 0.6861], ["O", 0.8361, 0.0101, 0.9068], ["O", 0.3077, 0.3016, 0.7719], ["O", 0.8294, 0.6564, 0.6598], ["Lu", 0.8853, 0.2847, 0.8184], ["O", 0.2691, 0.3903, 0.7129], ["Lu", 0.914, 0.9587, 0.8645], ["Zr", 0.9506, 0.1784, 0.7501], ["O", 0.4957, 0.9773, 0.9574], ["O", 0.3169, 0.6542, 0.6599], ["O", 0.1697, 0.3379, 0.9602], ["Lu", 0.3241, 0.5194, 0.8353], ["O", 0.487, 0.9978, 0.6602], ["O", 0.643, 0.6839, 0.9127], ["O", 0.4504, 0.7548, 0.8339], ["O", 0.1317, 0.0585, 0.8569], ["Lu", 0.6339, 0.4949, 0.9341], ["Lu", 0.3305, 0.8041, 0.9296], ["Lu", 0.5618, 0.1161, 0.8702], ["O", 0.178, 0.8229, 0.9574], ["Lu", 0.3309, 0.4582, 0.9278], ["O", 0.851, 0.5109, 0.7163], ["Lu", 0.6918, 0.9645, 0.8134], ["Zr", 0.2436, 0.1006, 0.7593], ["O", 0.341, 0.1697, 0.659], ["Zr", 0.9047, 0.8657, 0.7509], ["O", 0.523, 0.8816, 0.9003], ["O", 0.8292, 0.1788, 0.9584], ["O", 0.8343, 0.3512, 0.8598], ["O", 0.9781, 0.6136, 0.8518]]}, "definitions": "The barrier for holes is the channel's valence edge less the insulator's, and that for electrons is the insulator's conduction edge less the channel's. By our own rule, the glass's valence edge passes over one filled level for every 20 anions, which in oxides usually puts it 0.2 to 0.7 eV under the highest, and with nitrogen can put it further. Its conduction edge passes over up to as many empty levels that are spread over fewer than ten atoms.", "run_times": ["r²SCAN and HSE06 on the channel's crystal (4 atoms): 11 s on 16 vCPUs (Intel Xeon).", "melt, quench and vibrations of the glass with PET-MAD, 6 runs (100 atoms): 1,894 to 2,668 s each on 4 vCPUs (AMD EPYC).", "r²SCAN relaxation of the glass in the DFT code, 6 runs (100 atoms): 216 to 602 s each on 16 vCPUs (AMD EPYC).", "levels of the glass in the DFT code, once with HSE06 and twice with dielectric-dependent PBE0, 6 runs (100 atoms): 391 to 844 s each on 16 vCPUs (AMD EPYC, Intel Xeon).", "melt and quench of the insulator on the channel with PET-MAD, 10 runs (285 atoms): 1,438 to 1,776 s each on 16 vCPUs (AMD EPYC).", "r²SCAN relaxation of the stack in the DFT code, 10 runs (375 atoms): 479 to 1,778 s each on 16 vCPUs (AMD EPYC, Intel Xeon)."]}